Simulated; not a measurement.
{"formula": "LiFeSiO4", "space_group": "Pc", "property": "effective masses", "method": {"name": "r²SCAN+U without spin–orbit coupling or phonons, as the bare bands' conductivity masses, averaged over each edge's carriers at 300 K", "program": "The DFT code and BoltzTraP2 26.3.1"}, "notes": ["A carrier's mass is the harmonic mean over directions.", "The distance to the next band is the least at one k-point, among the states within 0.1 eV of the edge.", "The moments are held in their order, which a real crystal may have lost at 300 K. Another order, even of nearly the same energy, can halve or double a heavy mass.", "Values are capped at 50 mₑ. A heavier mass is only rough, and the interpolation's noise can make it far too light.", "These masses can depend strongly on the U, and with the same U two codes differed by a quarter in one of our tests. Real carriers in such a crystal may hop as small polarons, which are left out.", "The remaining notes are on the crystal's structure and ground state.", "In our tests on oxides, the gap in r²SCAN with a U missed measured ones by 0.5 eV on average, and was about as often too wide as too narrow.", "r²SCAN+U can choose the wrong magnetic order, or give one to a crystal that really has none."], "caution": "Some of these results are doubtful; see the notes after them.", "values": {"electron_mass_mₑ": "over 50", "electron_masses_by_direction_mₑ": {"along b": "over 50", "along c": "over 50", "normal to the bc plane": "over 50"}, "electron_density_of_states_mass_mₑ": 32, "effective_density_of_conduction_states_at_300_K_per_cm3": 4.6e+21, "distance_to_the_next_conduction_band_of_its_spin_eV": 0.0, "hole_mass_mₑ": 9.9, "hole_masses_by_direction_mₑ": {"at 23° from [101]": 4.3, "at 8° from [10−1]": 18, "along b": "over 50"}, "hole_density_of_states_mass_mₑ": 11, "effective_density_of_valence_states_at_300_K_per_cm3": 9.2e+20, "distance_to_the_next_valence_band_of_its_spin_eV": 0.0}, "structure": {"cell": {"a": 4.966, "b": 5.541, "c": 7.764, "beta": 128.98}, "sites": [["Li", "2a", 0, 0.1655, 0], ["Fe", "2a", 0.2467, 0.336, 0.7478], ["Si", "2a", 0.7453, 0.3321, 0.251], ["O", "2a", 0.036, 0.1756, 0.473], ["O", "2a", 0.4001, 0.3614, 0.2317], ["O", "2a", 0.6331, 0.2065, 0.0235], ["O", "2a", 0.8987, 0.3979, 0.772]], "relaxed_in": "r²SCAN+U (U = 2.5 eV on Fe)", "starting_structure": "a calculated one from the Materials Project"}, "ground_state": {"method": "r²SCAN+U", "program": "dft", "energy_above_hull_meV_per_atom": 82, "magnetic_order": "antiferromagnetic"}, "notes_on_the_results": {"notes": ["Electrons: 55 mₑ along b, 130 along c and 2800 normal to the bc plane, with a harmonic mean of 110. Their density-of-states mass, with all bands and valleys, is 32.5 mₑ. At the edge's own wavevector, the next band of its spin lies 0.03 eV higher. Among the states within 0.1 eV of the edge, that vertical distance falls to zero.", "Holes: 4.30 mₑ at 23° from [101], 18.0 at 8° from [10−1] and 73 along b, with a harmonic mean of 9.95. Their density-of-states mass, with all bands and valleys, is 11.1 mₑ. At the edge's own wavevector, the next band of its spin lies 0.11 eV lower. Among the states within 0.1 eV of the edge, that vertical distance falls to zero.", "The magnetic cell is twice as large as the crystal's primitive cell. That folds the bands, so the next band can be the same one, brought from another wavevector.", "The remaining notes are on the crystal's structure and ground state.", "Another structure of this formula, one from the Materials Project in space group R3, lies 62 meV per atom below the crystal."], "on_the_method": {"known_error": "We have no test on magnets or on bands as narrow as its electrons' and holes', whose masses depend strongly on the functional and the U, and whose real carriers often hop as small polarons."}}, "run_times": {"this_property": ["r²SCAN+U single point with band energies, 5 runs (28 atoms, 120 k-points, spin-polarised): from 54 s (bands at 48 k-points) to 2.2 min (bands at 296 k-points) on 16 vCPUs (AMD EPYC), summing to 8.2 min.", "BoltzTraP2, band interpolation and Boltzmann transport (28 atoms, 32 bands, 359 irreducible k-points): 15 s on 4 vCPUs (AMD EPYC).", "Together these used 2.2 vCPU-hours."]}}